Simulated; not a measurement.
{"formula": "Zr2FeP2", "space_group": "C2/m", "property": "Bader charges", "method": {"name": "r²SCAN, with Bader's analysis of the density", "program": "our DFT code", "known_error": "In our tests on over 100 crystals, our DFT code's and VASP's mean charges of an element differed by 0.01 e in the median, and by about 0.3 e at most, in perchlorates, where our DFT code's match a calculation with all the electrons."}, "notes": ["Sites are numbered by element in the order of the structure's list, and are given only where an element's atoms differ by 0.05 e or more.", "A Bader charge is not an oxidation state: in a salt it's usually smaller, and in an alloy it also counts how the atoms share the space.", "Our own script averages the atoms' charges, and gives any maximum of the density on a bond between two like atoms of a non-metal or metalloid to those atoms.", "Electrons between the atoms, as in an electride, count as an atom's unless the density has a maximum there.", "The remaining notes are on the crystal's structure and ground state.", "r²SCAN puts the magnetic metals Cr, Fe and Co too low in energy beside many of their compounds, so one that has been made can seem unstable, most of all where that element is among its competing phases.", "r²SCAN can give a metal moments that are too large, or that the real one lacks, and can choose the wrong order."], "structure": {"cell": {"a": 6.683, "b": 3.889, "c": 12.445, "beta": 90.12}, "sites": [["Zr", "4i", 0.3321, 0, 0.3857], ["Zr", "4i", 0.3344, 0, 0.115], ["Fe", "4i", 0.0043, 0, 0.2277], ["P", "2a", 0, 0, 0], ["P", "2c", 0, 0, 0.5], ["P", "4i", 0.3325, 0, 0.7476]], "relaxed_in": "r²SCAN", "starting_structure": "a guess, made by putting other elements into another crystal's structure, and relaxing or resizing it with learned potentials"}, "values": {"mean_charges_e": {"Zr": 1.66, "Fe": -0.24, "P": -1.54}, "charges_of_unlike_sites_e": {"Zr1": 1.69, "Zr2": 1.62, "P1": -1.66, "P2": -1.78, "P3": -1.35}, "mean_basin_volumes_Å3": {"Zr": 13.4, "Fe": 12.3, "P": 20.8}}, "ground_state": {"method": "r²SCAN", "program": "our DFT code", "energy_above_hull_meV_per_atom": 79, "magnetic_order": "antiferromagnetic"}, "notes_on_the_results": {"notes": ["The remaining notes are on the crystal's structure and ground state.", "The crystal's relaxation began in space group P6_3/mmc with 10 atoms in the primitive cell, and didn't keep that symmetry.", "Against the structure on which the magnetic orders were first compared, the lowest one's relaxation shifts atoms by up to 0.28 Å."]}, "run_times": {"this_property": ["Our DFT code, r²SCAN single point with Bader charges (20 atoms, 392 k-points, spin-polarised): 74 s on 16 vCPUs (AMD EPYC)."]}}